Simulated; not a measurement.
{"step": "CH3C(O)NCH* → CH3C(O)NC* + H*", "face": "Ru(10-15)", "about": "Part of a network of reactions for the thermal atomic layer deposition of Ru on itself. The slab was cut from the crystal at rev-vdW-DF2's lattice (a = 2.711, c = 4.276 Å), and is 7.2 Å thick, with its lowest 50% of atoms held. It has narrow (0001) terraces, between steps of both close-packed sorts. In rev-vdW-DF2's tests of this slab with Cl, CO and an adatom, a finer k-mesh than the energies' moved an energy of adsorption by up to 0.01 eV (0.6%), a wider cell (where the site was the same) by 0.01 eV (0.6%), and more held layers by 0.13 eV (7.0%), where the percentages are of those energies' mean size.", "method": "Plane-wave PAW DFT in our DFT code. rev-vdW-DF2 made the structures and vibrations, from starts that learned potentials proposed, and r²SCAN+rVV10, optB88-vdW and RPBE are single points on those structures. optB88-vdW is close kin to rev-vdW-DF2, so their agreement shows little, and RPBE has no dispersion, so it binds large fragments too weakly. A star marks what is adsorbed. Each fragment is alone in its cell on a clean face, where a film that grows is crowded and rough. Energies are electronic, with no zero-point energy unless they say so. The slab is Ru80, with its lowest 40 atoms held, in a cell of 1.35 nm² by 25 Å, with a dipole correction. Its k-mesh is 2×2 shifted for structures and 3×3 for energies, which are extrapolated from a Gaussian smearing of 0.2 eV. Each energy had a search for lower electronic states. rev-vdW-DF2's also tested for a magnet, and the other methods have spin only where it found one. Wavenumbers are with the slab held still, so by the reduced mass the stretch of a bond to one of its atoms is too low, by up to about half where that atom is much the lighter. Reactants and products are each at their lowest found, and apart, from runs that aren't among those timed here. Atoms count as bonded within 1.22 times the sum of their covalent radii plus 0.1 Å, and hollows of different stacking aren't told apart.", "search": "The learned potential PET-MAD began 18 scans and 40 guesses with the bonds half made, and refined the lowest, which it also tried at 24 other places. Another learned potential climbed from 32 copies of the lowest tops. DFT tried 4 of the lowest paths, and a lower one may exist. Moves between sites and conformers are taken to be faster than the step. One calculator jumped between all these structures, which is the likely cause of any warning on its trajectory's energy.", "known_errors": ["Against 15 barriers of small molecules on Ru, Rh, Ir and NiAl, derived from measurements (three are those of functionals that match molecular beams, one of them RPBE), the mean absolute error was 0.41 eV (46% of the mean size) in rev-vdW-DF2, 0.50 (55%) in r²SCAN+rVV10, 0.35 (39%) in optB88-vdW and 0.16 (18%) in RPBE. On average rev-vdW-DF2 put the 7 from the gas 0.56 eV (77%) too low, the 5 splittings on the surface 0.29 eV (31%) too low and the 3 recombinations 0.28 eV (22%) too high. In rev-vdW-DF2, 29 differences between them of over 0.2 eV (0.87 on average) were 58% off, and 86% had the right sign. So rev-vdW-DF2 missed our pass mark (0.2 eV and 25%, with differences under 50% off and 85% right in sign). RPBE met it. Trends between faces are barely tested. No measured case had a halogen, a precursor or a large ligand, or was on Mo or a silicide.", "A random 162 steps were searched again on PET-MAD alone, about three times as hard and from another seed. In rev-vdW-DF2 its top was over 0.1 eV lower (about 14% of a typical barrier) in 24, and that much higher in 11. Only 10 of the lower ones were converged saddles that lead to the products, and those were at most 0.5 eV lower.", "As a test of the program alone, VASP made r²SCAN+rVV10 single points on the same structures for 1099 steps of smaller fragments without spin. Its barriers differed from our DFT code's by a mean 0.004 eV (0.6% of their mean size), and by at most 0.03."], "outcome": "The top is a saddle that was converged on DFT's forces, with a negative curvature along its mode. DFT relaxations from its two sides gave the structures before and after it. Those could stop at 0.05 eV/Å, so either may be a shelf and no true minimum.", "top_above_the_reactants_eV": {"rev-vdW-DF2": 0.42, "r²SCAN+rVV10": 0.38, "optB88-vdW": 0.49, "RPBE": 0.45, "range": "0.11 eV, 25% of their mean size (0.11 eV without RPBE)"}, "reaction_energy_eV": {"rev-vdW-DF2": -0.47, "r²SCAN+rVV10": -0.6, "optB88-vdW": -0.38, "RPBE": -0.31, "range": "0.29 eV, 66% of their mean size (0.22 eV without RPBE)", "signs": "agree"}, "rates": {"about": "By transition-state theory, at kT/h over the highest in free energy of the top and the two sides, with no tunnelling, diffusion or count of equivalent paths. Where two fragments meet, a constant is per site, and is to be multiplied by both coverages. The adsorbate's atoms vibrate harmonically on a rigid slab, with imaginary modes and those under 50 cm⁻¹ raised to that, which understates the entropy of what is loosely bound.", "°C": [200, 300, 400], "forward": {"rev-vdW-DF2_zero_point_change_to_the_top_eV": -0.13, "rev-vdW-DF2_prefactor_over_the_top_at_300_°C_per_s": "1.7e+13", "log10_rate_constant_per_s": {"rev-vdW-DF2": [10.1, 10.7, 11.1], "r²SCAN+rVV10": [10.6, 11.1, 11.5], "optB88-vdW": [9.3, 10.1, 10.6], "RPBE": [9.8, 10.5, 10.9], "range": [1.3, 1.0, 0.9], "range_without_RPBE": [1.3, 1.0, 0.9]}}, "backward": {"rev-vdW-DF2_zero_point_change_to_the_top_eV": -0.02, "rev-vdW-DF2_prefactor_over_the_top_at_300_°C_per_s": "1.5e+13", "log10_rate_constant_per_s": {"rev-vdW-DF2": [3.8, 5.5, 6.7], "r²SCAN+rVV10": [2.9, 4.8, 6.0], "optB88-vdW": [4.0, 5.7, 6.8], "RPBE": [5.2, 6.7, 7.7], "range": [2.3, 1.9, 1.7], "range_without_RPBE": [1.1, 0.9, 0.8]}}}, "in_rev-vdW-DF2": {"apart": {"CH3C(O)NCH*": "C to 2 Ru; N to 1 Ru; O to 1 Ru", "CH3C(O)NC*": "C to 4 Ru; N to 1 Ru; O to 1 Ru", "H*": "H to 2 Ru"}, "along_the_path": {"before": {"eV_against_the_top_on_the_structures_mesh": -0.42, "parting_C1–H2_Å": 1.11, "bonded": "C to 2 Ru; N to 1 Ru; O to 1 Ru"}, "top": {"eV_against_the_top_on_the_structures_mesh": 0.0, "parting_C1–H2_Å": 1.52, "bonded": "C to 3 Ru; H to 1 Ru; N to 1 Ru; O to 1 Ru"}, "after": {"eV_against_the_top_on_the_structures_mesh": -0.74, "parting_C1–H2_Å": 3.1, "bonded": "C to 3 Ru; H to 2 Ru; N to 1 Ru; O to 1 Ru"}}, "at_the_top": {"bonds_to_the_slab_Å": {"C1–Ru(s)": [2.04, 2.04, 2.17], "H2–Ru(s)": [1.71], "N3–Ru(s)": [2.05], "O9–Ru(s)": [2.07]}, "own_bonds_Å": {"C1–N3": 1.36, "N3–C4": 1.32, "C4–C5": 1.5, "C5–H6": 1.1, "C5–H7": 1.1, "C5–H8": 1.1, "C4–O9": 1.29}, "bader_charge_e": -0.89, "bader_charges_e": {"C1": 0.07, "H2": -0.07, "N3": -1.25, "C4": 1.32, "C5": 0.03, "H6": 0.03, "H7": 0.04, "H8": 0.04, "O9": -1.12}, "work_function_eV": {"clean": 4.87, "with_it": 4.52}, "d_band_centre_of_the_bonded_atoms_when_clean_eV": -1.39, "largest_move_of_a_slab_atom_Å": 0.13, "wavenumbers_cm-1": "837i 39 68 143 179 218 229 267 438 461 526 534 554 700 823 1003 1005 1154 1345 1360 1419 1420 1489 1692 2955 3017 3054", "structure_Å": "C1 0.00 0.00 0.93; H2 -0.69 1.20 1.56; N3 1.35 0.12 1.11; C4 2.28 0.24 2.04; C5 1.91 0.23 3.49; H6 0.83 0.15 3.63; H7 2.27 1.15 3.97; H8 2.41 -0.61 3.98; O9 3.52 0.37 1.74; Ru(s) 1.12 0.11 -0.92; Ru(s) -1.24 1.30 -0.06; Ru(s) -0.92 -1.52 -0.06; Ru(s) 4.75 0.50 0.08"}}, "run_times": ["a search for a fragment's poses with the learned potential PET-MAD (89 atoms): 896 s on 16 vCPUs (Intel Xeon).", "a search for a step's saddles with the learned potential PET-MAD (89 atoms): 579 s on 16 vCPUs (AMD EPYC).", "rev-vdW-DF2 search for a saddle and its ends in our DFT code, with the learned potential PET-MAD choosing the steps, 2 runs (89 atoms): 616 to 2,133 s each on 16 vCPUs (AMD EPYC, Intel Xeon).", "rev-vdW-DF2 relaxation of a slab in our DFT code (80 atoms): 45 s on 16 vCPUs (AMD EPYC).", "rev-vdW-DF2 single point on a slab in our DFT code, with a search for lower electronic states, 3 runs (80 to 89 atoms): 31 to 953 s each on 16 vCPUs (AMD EPYC, Intel Xeon).", "r²SCAN+rVV10 single point on a slab in our DFT code, with a search for lower electronic states, 2 runs (80 to 89 atoms): 170 to 253 s each on 16 vCPUs (AMD EPYC).", "optB88-vdW single point on a slab in our DFT code, with a search for lower electronic states, 2 runs (80 to 89 atoms): 45 to 223 s each on 16 vCPUs (AMD EPYC, Intel Xeon).", "RPBE single point on a slab in our DFT code, with a search for lower electronic states, 2 runs (80 to 89 atoms): 39 to 107 s each on 16 vCPUs (AMD EPYC, Intel Xeon).", "searches for saddles and their ends with a learned potential, and not DFT (89 atoms): 19 s on one shared H100.", "rev-vdW-DF2 force constants of an adsorbate by finite differences in our DFT code, 2 runs (89 atoms): 1,053 to 1,277 s each on 16 vCPUs (AMD EPYC, Intel Xeon)."]}